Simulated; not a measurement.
{"formula": "SrCaSn2O6", "space_group": "Pmc2_1", "property": "electronic permittivity and Born charges", "method": {"name": "HSE06 perturbation theory, with the ions held, on the structure from r²SCAN", "program": "dft", "known_error": "In our tests of HSE06 on 19 crystals without moments, the electronic permittivity was typically 2% from the measured one, and at worst 35% too low."}, "notes": ["The indices and the reflectance, at normal incidence, hold well below the gap and above the vibrations, and the polarisability is by Clausius and Mossotti's relation. A single permittivity is a mean over directions, and the single index and the reflectance follow from the mean electronic permittivity. The principal indices are listed lowest first, and the birefringence is their spread.", "Tensors have x along a and y in the plane of a and b, and a Born tensor is that of the atom at its site's listed position, with a row for each direction of the field. An element's sites are numbered in the structure's order.", "The structure's stability wasn't tested in HSE06.", "The values leave out spin–orbit coupling.", "The remaining notes are on the crystal's structure and ground state.", "The gap in r²SCAN is typically 20 to 30% too narrow, by our tests."], "structure": {"cell": {"a": 8.005, "b": 5.616, "c": 5.712}, "sites": [["Sr", "2a", 0, 0.239, 0], ["Ca", "2b", 0.5, 0.2577, 0.0863], ["Sn", "4c", 0.2545, 0.2491, 0.5389], ["O", "2a", 0, 0.324, 0.5545], ["O", "2b", 0.5, 0.1536, 0.5022], ["O", "4c", 0.2125, 0.0443, 0.2457], ["O", "4c", 0.3022, 0.4547, 0.8321]], "relaxed_in": "r²SCAN", "starting_structure": "a calculated one from the Open Quantum Materials Database"}, "values": {"electronic_permittivity": 3.79, "refractive_index": 1.95, "principal_refractive_indices": [1.944, 1.947, 1.949], "birefringence": 0.005, "reflectance_below_the_gap": 0.103, "electronic_polarisability_Å3_per_formula_unit": 14.8, "electronic_permittivity_tensor": [[3.78, 0, 0], [0, 3.8, 0], [0, 0, 3.79]], "born_charges_e": [{"site": "Sr", "mean": 2.47, "tensor": [[2.4, 0, 0], [0, 2.52, -0.14], [0, -0.15, 2.47]]}, {"site": "Ca", "mean": 2.46, "tensor": [[2.45, 0, 0], [0, 2.48, -0.09], [0, -0.16, 2.43]]}, {"site": "Sn", "mean": 4.31, "tensor": [[4.3, -0.28, -0.11], [0.36, 4.29, 0.24], [-0.03, -0.2, 4.33]]}, {"site": "O1", "mean": -2.28, "tensor": [[-3.08, 0, 0], [0, -1.96, 0.05], [0, 0.09, -1.79]]}, {"site": "O2", "mean": -2.24, "tensor": [[-3.02, 0, 0], [0, -1.93, 0.06], [0, 0.14, -1.75]]}, {"site": "O3", "mean": -2.26, "tensor": [[-1.85, 0, -0.08], [-0.02, -2.42, -0.59], [-0.08, -0.61, -2.5]]}, {"site": "O4", "mean": -2.25, "tensor": [[-1.83, -0.01, -0.06], [-0.02, -2.42, -0.59], [-0.06, -0.61, -2.51]]}]}, "ground_state": {"method": "r²SCAN", "program": "dft", "energy_above_hull_meV_per_atom": 11, "magnetic_order": "none"}, "run_times": {"this_property": ["HSE06 single point (20 atoms, 18 k-points): 10 s on 16 vCPUs (AMD EPYC).", "HSE06 DFPT permittivity and Born charges with their ground state (20 atoms, 18 k-points, further k-points of its own for the field's response): 1.8 min on 16 vCPUs (Intel Xeon).", "Together these used 31 vCPU-minutes."]}}